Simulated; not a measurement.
{"formula": "FeBO3", "space_group": "R-3c", "property": "relaxed structure and ground state", "method": {"name": "B3LYP", "program": "dft", "in_general": "The crystal is relaxed with density functional theory in a plane-wave PAW code, using B3LYP, a hybrid functional that was fitted to molecules, with a fifth of exact exchange, with spin. DFT starts from a learned potential's guess (PET-MAD or PET-OMat) where that lies near the starting structure, and from the starting structure too where the guess goes far. A few collinear magnetic orders are tried wherever a moment survives, and the relaxation keeps the starting symmetry unless such an order lowers it. All this is at 0 K, for perfectly ordered crystals, without zero-point energy, spin–orbit coupling, a Hubbard U or long-range dispersion forces. Here r²SCAN relaxes each crystal first and searches its magnetic orders. B3LYP then relaxes it again on a coarser k-mesh, and its energy is corrected to the usual mesh by the change that r²SCAN shows between the two. In HSE06, where we tested it, that leaves an error of about 2 meV per atom in an insulator, and up to 20 in a metal. Where both functionals give a crystal no moments and a gap of over 0.15 eV, and r²SCAN shows that the coarser mesh displaces its structure, that is corrected in the same way."}, "values": {"volume_Å3_per_atom": 9.17, "density_g_per_cm3": 4.15, "formation_energy_eV_per_atom": -2.194, "band_gap_eV": 3.52, "least_direct_gap_eV": 3.52, "magnetic_order": "antiferromagnetic", "net_spin_moment_μB_per_formula_unit": 0.0, "largest_atomic_spin_moment_μB": 4.04}, "structure": {"cell": {"a": 4.65, "c": 14.687}, "sites": [["Fe", "6b", 0, 0, 0], ["B", "6a", 0, 0, 0.25], ["O", "18e", 0.2961, 0, 0.25]], "relaxed_in": "B3LYP", "starting_structure": "a measured one from the Crystallography Open Database", "before_relaxation": {"space_group": "R-3c", "cell": {"a": 4.626, "c": 14.493}, "sites": [["Fe", "6b", 0, 0, 0], ["B", "6a", 0, 0, 0.25], ["O", "18e", 0.2981, 0, 0.25]]}}, "measured": ["Measured at an unlisted temperature: a = 4.626 Å and c = 14.493 Å (Diehl, Solid State Communications, 1975; COD 1511131). The relaxed volume is 2.4% larger. In the measured cell, the relaxed fractional coordinates put every atom within 0.01 Å of its measured place."], "notes_on_the_results": {"notes": ["Relaxed FeBO₃: space group R-3c, 10 atoms in the primitive cell, 9.17 Å³ per atom, 4.15 g/cm³", "Neighbours: Fe has 6 O at 2.05 Å [FeO₆ octahedron]. B has 3 O at 1.38 Å. O has 1 B at 1.38 Å and 2 Fe at 2.05 Å. The shortest Fe–Fe distance is 3.63 Å.", "Formation energy: −2.194 eV per atom, from ferromagnetic bcc Fe (space group Im-3m), α-rhombohedral B (space group R-3m) and O₂ molecules.", "Magnetism: antiferromagnetic, with no net moment. Spins are opposed in all of the Fe–Fe pairs at 3.63 Å and in none at 4.65 Å. The spins form alternating (001) layers, 2.4 Å apart. The moments within atomic spheres, whose radii are about 0.4 of each atom's shortest bond and so grow with it, are Fe ±4.04 μB. r²SCAN searched the magnetic orders from seven collinear starts, and its best with opposed spins was then relaxed in B3LYP, as were parallel spins. In B3LYP it lies 113 meV per Fe below them. In r²SCAN itself, the best order with opposed spins lies 165 meV per Fe below parallel spins.", "r²SCAN had relaxed the crystal to 8.94 Å³ per atom.", "Band gap (B3LYP): 3.52 eV, direct, at the zone-boundary point k = (0.5, 0, 0.5). On this structure r²SCAN's gap is 1.75 eV, and direct. Here k is in the reciprocal axes of the conventional cell."]}, "run_times": {"this_calculation": ["r²SCAN single point, 13 runs: from 3 s (10 atoms, 162 k-points, light settings) to 36 s (10 atoms, 448 k-points, spin-polarised) on 4 vCPUs, summing to 2.4 min.", "r²SCAN single point, 3 runs (20 atoms, 100 k-points, spin-polarised, light settings): 4 to 5 s each on 16 vCPUs (AMD EPYC), summing to 13 s.", "r²SCAN relaxation (10 atoms, 200 k-points, spin-polarised, 7 steps): 9 s on 16 vCPUs (AMD EPYC).", "r²SCAN relaxation (10 atoms, 100 k-points, spin-polarised, 6 steps): 9 s on 4 vCPUs (Intel Xeon).", "B3LYP single point, 2 runs (10 atoms, 4×4×4 k-mesh, spin-polarised): 11 to 15 s each on 16 vCPUs (AMD EPYC).", "PBEsol+U single point, 2 runs (10 atoms, 25 k-points, spin-polarised): 3 to 4 s each on 4 vCPUs (Intel Xeon).", "B3LYP single point, 2 runs (10 atoms, 4×4×4 k-mesh, spin-polarised): 15 to 27 s each on 16 vCPUs (AMD EPYC).", "B3LYP relaxation, 2 runs (10 atoms, 4×4×4 k-mesh, spin-polarised, 6 steps): 24 to 33 s each on 16 vCPUs (AMD EPYC).", "r²SCAN single point with band energies, 2 runs (10 atoms, 448 k-points, spin-polarised): 6 s (bands at 67 k-points) and 7 s (bands at 139 k-points) on 16 vCPUs (AMD EPYC).", "B3LYP single point with band energies (10 atoms, 108 k-points, bands at 4 k-points, spin-polarised): 18 s on 16 vCPUs (AMD EPYC).", "Together these used 58 vCPU-minutes."]}}